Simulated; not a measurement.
{"formula": "Ag2Au6Si", "space_group": "P-62m", "property": "orbital make-up of the electronic states", "method": {"name": "r²SCAN, with Löwdin's projections of the states", "program": "our DFT code", "known_error": "In our tests on 61 crystals, our DFT code and VASP agreed within 0.05 eV on a centre and 1 point on a share nine times in ten, but another choice of orbitals often changes a share by 10 to 60% of itself, and typically moves a centre by 0.1 eV, or by 0.3 for an early metal's d and 0.7 for a metal's p."}, "notes": ["Our DFT code projects the states on free atoms' orbitals, made orthogonal by Löwdin's method, and our own script averages over energy, so counts and shares are approximate.", "A shell's centre is the mean energy of the middle 80% of its filled states, over all its element's atoms, and its marks are the means around their 10% and 90% points. Its count includes its share of the bonds, so a formally empty shell has one too.", "Energies are from the Fermi level, and states are counted down to −12 eV, or −17 for Si 3p. A shell may have gaps between its marks, so its centre is a mean and needn't be a level. Weight in a distant band can pull a mark far out, and the centre too.", "Densities of states are of both spins, and are converged to about 5%, except beside narrow peaks and in dips. Those at the Fermi level are averaged over about 0.1 eV, so beside a steep edge they take in its tail.", "These states are calculated without spin–orbit coupling, which would split Au 5d."], "caution": "Some of these results are doubtful; see the notes after them.", "structure": {"cell": {"a": 7.989, "c": 2.831}, "sites": [["Ag", "2c", "1/3", "2/3", 0], ["Au", "3f", 0.2697, 0, 0], ["Au", "3g", 0.6039, 0, 0.5], ["Si", "1b", 0, 0, 0.5]], "relaxed_in": "r²SCAN", "starting_structure": "a calculated one from the Alexandria database"}, "values": {"filled_shells": {"Ag 4d": {"electrons_per_atom": 9.9, "centre_eV": -4.62, "lower_mark_eV": -6.2, "upper_mark_eV": -2.8}, "Au 5d": {"electrons_per_atom": 9.7, "centre_eV": -4.49, "lower_mark_eV": -6.4, "upper_mark_eV": -2.7}, "Si 3p": {"electrons_per_atom": 3.0, "centre_eV": -4.75, "lower_mark_eV": -8.3, "upper_mark_eV": -0.7}}, "states_at_the_fermi_level_per_eV_per_atom": 0.23, "mean_states_per_eV_per_atom_in_ranges_from_the_fermi_level": {"−1.5 to 0 eV": 0.31, "−0.3 to 0 eV": 0.26, "0 to 0.3 eV": 0.25, "0 to 1.5 eV": 0.25}, "shares_at_the_fermi_level_percent": {"Au 5d": 21, "Si 3p": 13, "Ag 4d": 3, "the rest": 63}, "states_at_the_fermi_level_per_eV_per_atom_of_its_element": {"Ag 4d": 0.034, "Au 5d": 0.072, "Si 3p": 0.27}}, "ground_state": {"method": "r²SCAN", "program": "our DFT code", "energy_above_hull_meV_per_atom": 77, "magnetic_order": "none"}, "notes_on_the_results": {"notes": ["Within 1.5 eV of the Fermi level the density of states, per eV and atom and averaged over about 0.1 eV, is highest (0.38) at −1.35 eV. Within 1.5 eV of the Fermi level it is lowest (0.21) at +1.25 eV.", "The rest of the states lies in shells that aren't named, such as most elements' outer s, or in no orbital, as between the atoms. At the Fermi level it is so large that the named shells are a poor description. Most metals' empty p shells aren't projected on, so their neighbours' counts and shares take in part of that weight."]}, "run_times": {"this_property": ["Our DFT code, r²SCAN single point with density of states (9 atoms, 325 k-points, 2,300-point k-mesh for the density of states): 19 s on 16 vCPUs (AMD EPYC)."]}}